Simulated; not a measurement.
{"formula": "Na3MnCr2Se6", "space_group": "C2/m", "property": "relaxed structure and formation energy", "method": {"name": "r²SCAN", "program": "dft", "known_error": "On magnetic metals in our tests, it missed measured formation enthalpies by 0.08 eV per atom and volumes by 2% on average. Its competing phases and elements may have used any of our builds. Put on one zero, their energies agreed within 0.13 meV per atom in nine of ten, but about one magnetic run in fifty ended in another state."}, "notes": ["A learned potential took the relaxation's first steps, and DFT finished it. No distortion of lower symmetry was looked for, except any that an order of spins or orbitals brings, so the crystal may be unstable against one.", "The hull is built from a list of measured and predicted phases of these elements, in the same method. Most of those were relaxed by a learned potential and then loosely by DFT, which in a few left the potential's cell as it was.", "In our tests the cohesive energies of 22 transition metals missed by 0.4 eV per atom on average, and a compound carries its elements' errors in proportion.", "The states at the Fermi level are averaged over about 0.1 eV.", "A label such as Na1 counts that element's sites, in the structure's order.", "Our list of phases has no other structure of this formula, so none was compared.", "Without a U, r²SCAN can turn an insulating sulfide or selenide with moments into a metal, as r²SCAN did GaV₄S₈ in our tests, though most such metals had no gap in HSE06 either.", "r²SCAN can give a metal moments that are too large, or that the real one lacks, and can choose the wrong order."], "caution": "Some of these results are doubtful; see the notes after them.", "structure": {"cell": {"a": 6.58, "b": 11.271, "c": 7.146, "beta": 108.32}, "sites": [["Na", "2a", 0, 0, 0], ["Na", "4g", 0, 0.336, 0], ["Mn", "2d", 0, 0.5, 0.5], ["Cr", "4h", 0, 0.1658, 0.5], ["Se", "4i", 0.2246, 0, 0.7104], ["Se", "8j", 0.2356, 0.3325, 0.7007]], "relaxed_in": "r²SCAN", "before_relaxation": {"source": "a calculated one from the Alexandria database", "space_group": "C2/m", "cell": {"a": 6.571, "b": 11.375, "c": 7.19, "beta": 107.82}, "sites": [["Na", "2a", 0, 0, 0], ["Na", "4g", 0, 0.335, 0], ["Mn", "2d", 0, 0.5, 0.5], ["Cr", "4h", 0, 0.1666, 0.5], ["Se", "4i", 0.2285, 0, 0.7012], ["Se", "8j", 0.2358, 0.3313, 0.7004]]}}, "values": {"formation_energy_eV_per_atom": -1.062, "energy_above_hull_meV_per_atom": 9, "cohesive_energy_eV_per_atom": 3.45, "band_gap_eV": 0.0, "states_at_fermi_level_per_eV_per_atom": 0.28, "unenhanced_sommerfeld_coefficient_mJ_per_K2_per_mol_of_atoms": 0.67, "density_g_per_cm3": 4.63, "volume_Å3_per_atom": 20.97, "magnetic_order": "ferromagnetic", "kind_of_order_is_decided_in_this_method": false, "net_moment_μB_per_formula_unit": 10.0, "dimensions_of_bonding": 3, "is_polar": false, "nearest_neighbours_Å": {"Cr–Se": 2.56, "Mn–Se": 2.57, "Na–Se": 2.9}, "neighbours": {"Na1": "6 Se (2 at 2.90 and 4 at 2.97 Å) [NaSe₆ octahedron, angles 78 to 102°]", "Na2": "6 Se (2 at 2.94, 2 at 2.98 and 2 at 3.01 Å) [NaSe₆ octahedron, angles 78 to 102°]", "Mn": "6 Se (4 at 2.57 and 2 at 2.69 Å) [MnSe₆ octahedron, angles 85 to 95°]", "Cr": "6 Se (2 at 2.56, 2 at 2.57 and 2 at 2.58 Å) [CrSe₆ octahedron, angles 85 to 94°]", "Se1": "2 Cr at 2.56 Å, 1 Mn at 2.69 Å and 3 Na (1 at 2.90 and 2 at 2.94 Å)", "Se2": "2 Cr at 2.57 and 2.58 Å, 1 Mn at 2.57 Å and 3 Na (1 at 2.97, 1 at 2.98 and 1 at 3.01 Å)"}, "shortest_distances_of_other_pairs_Å": {"Na–Na": 3.7, "Cr–Cr": 3.74, "Mn–Cr": 3.77}, "lowest_mixture_of_other_formulas": [{"formula": "NaCrSe2", "space_group": "R-3m", "share_of_atoms": 0.556, "formation_energy_eV_per_atom": -1.105, "structure_is_from": "the Materials Project"}, {"formula": "Na4Mn3CrSe8", "space_group": "R-3m", "share_of_atoms": 0.444, "formation_energy_eV_per_atom": -1.03, "structure_is_from": "Alexandria"}], "energy_above_that_mixture_meV_per_atom": 9}, "notes_on_the_results": {"notes": ["Through its 6 Se, each Na shares edges with 6 Na, 2 Mn and 4 Cr, and corners with 2 Mn and 4 Cr. Through its 6 Se, Mn shares edges with 6 Na and 6 Cr, and corners with 6 Na. Through its 6 Se, Cr shares edges with 6 Na, 3 Mn and 3 Cr, and corners with 6 Na.", "The formation energy is relative to bcc Na, antiferromagnetic δ-Mn (lower in r²SCAN than its usual form), antiferromagnetic bcc Cr and trigonal Se.", "The magnetic order is undecided, since the lowest states are too close to rank with confidence.", "Its Fermi level lies about 0.5 eV below a gap of about 0.5 eV, with 1 hole between them for every 12 atoms."]}, "run_times": {"relaxation_and_ground_state": ["The learned potential PET-OMat, first guess at the structure, which DFT may not use (12 atoms): 11 s on 4 vCPUs (AMD EPYC).", "r²SCAN single point (12 atoms, 36 k-points, spin-polarised): 25 s on 4 vCPUs (Intel Xeon).", "r²SCAN single point, 21 runs (spin-polarised): from 10 s (12 atoms, 180 k-points, light settings) to 3.6 min (48 atoms, 128 k-points) on 16 vCPUs, summing to 15 min.", "r²SCAN relaxation, 3 runs (spin-polarised): from 31 s (24 atoms, 108 k-points, 5 steps) to 2.5 min (48 atoms, 48 k-points, 7 steps) on 16 vCPUs, summing to 4.4 min.", "r²SCAN single point with band energies, 2 runs (12 atoms, 8×8×8 k-mesh, spin-polarised): 53 s (bands at 10 k-points) and 1.8 min (bands at 272 k-points) on 16 vCPUs (Intel Xeon).", "Together these used 5.9 vCPU-hours."]}}